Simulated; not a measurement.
{"formula": "TiVN2", "space_group": "P4/mmm", "property": "relaxed structure and formation energy", "method": {"name": "r²SCAN", "program": "dft", "known_error": "On magnetic metals in our tests, it missed measured formation enthalpies by 0.08 eV per atom and volumes by 2% on average. Its competing phases and elements may have used one too. Put on one zero, their energies agreed within 0.13 meV per atom in nine of ten, but about one magnetic run in fifty ended in another state."}, "notes": ["A learned potential took the relaxation's first steps, and DFT finished it. No distortion of lower symmetry was looked for, except any that an order of spins or orbitals brings, so the crystal may be unstable against one.", "The hull is built from a list of measured and predicted phases of these elements, in the same method. Most of those were relaxed by a learned potential and then loosely by DFT, which in a few left the potential's cell as it was.", "In our tests the cohesive energies of 22 transition metals missed by 0.4 eV per atom on average, and a compound carries its elements' errors in proportion.", "The states at the Fermi level are averaged over about 0.1 eV.", "A label such as N1 counts that element's sites, in the structure's order.", "The formation energy is relative to ω-Ti (lower in r²SCAN than its usual form), bcc V and N₂ molecules.", "r²SCAN can give a metal moments that are too large, or that the real one lacks, and can choose the wrong order."], "caution": "Some of these results are doubtful; see the notes after them.", "structure": {"cell": {"a": 2.975, "c": 4.195}, "sites": [["Ti", "1a", 0, 0, 0], ["V", "1d", 0.5, 0.5, 0.5], ["N", "1b", 0, 0, 0.5], ["N", "1c", 0.5, 0.5, 0]], "relaxed_in": "r²SCAN", "before_relaxation": {"source": "an ordered model of a disordered alloy, made by putting other elements into a structure from the Materials Project or the Crystallography Open Database and relaxing it with the learned potential PET-OMat", "space_group": "P4/mmm", "cell": {"a": 2.964, "c": 4.196}, "sites": [["Ti", "1a", 0, 0, 0], ["V", "1d", 0.5, 0.5, 0.5], ["N", "1b", 0, 0, 0.5], ["N", "1c", 0.5, 0.5, 0]]}}, "values": {"formation_energy_eV_per_atom": -1.624, "energy_above_hull_meV_per_atom": 25, "cohesive_energy_eV_per_atom": 6.36, "band_gap_eV": 0.0, "states_at_fermi_level_per_eV_per_atom": 0.34, "unenhanced_sommerfeld_coefficient_mJ_per_K2_per_mol_of_atoms": 0.79, "density_g_per_cm3": 5.67, "volume_Å3_per_atom": 9.28, "magnetic_order": "antiferromagnetic", "kind_of_order_is_decided_in_this_method": true, "net_moment_μB_per_formula_unit": 0.0, "dimensions_of_bonding": 3, "is_polar": false, "nearest_neighbours_Å": {"Ti–N": 2.1, "V–N": 2.1}, "neighbours": {"Ti": "6 N at 2.10 Å, 8 V at 2.97 Å and 4 Ti at 2.97 Å [TiN₆ octahedron]", "V": "6 N at 2.10 Å, 8 Ti at 2.97 Å and 4 V at 2.97 Å [VN₆ octahedron]", "N1": "2 Ti at 2.10 Å and 4 V at 2.10 Å", "N2": "2 V at 2.10 Å and 4 Ti at 2.10 Å"}, "lowest_mixture_of_other_formulas": [{"formula": "TiN", "space_group": "Fm-3m", "share_of_atoms": 0.5, "formation_energy_eV_per_atom": -1.943, "structure_is_from": "the Materials Project"}, {"formula": "VN", "space_group": "P-6m2", "share_of_atoms": 0.5, "formation_energy_eV_per_atom": -1.355, "structure_is_from": "the Materials Project"}], "energy_above_that_mixture_meV_per_atom": 25}, "notes_on_the_results": {"notes": ["Another structure of this formula, one from the Materials Project in space group R-3m, lies 2 meV per atom above the crystal, which counts as a tie, and has nearly the same volume.", "In its magnetic order, a distortion strains the crystal by up to 0.3%, which is averaged out in the structure that is given."]}, "run_times": {"relaxation_and_ground_state": ["The learned potential PET-OMat, first guess at the structure, which DFT may not use (4 atoms): 10 s on 4 vCPUs (AMD EPYC).", "r²SCAN single point, 23 runs: from 3 s (4 atoms, 256 k-points, spin-polarised) to 29 s (16 atoms, 400 k-points, spin-polarised, light settings) on 4 vCPUs, summing to 3.9 min.", "r²SCAN relaxation, 4 runs (spin-polarised): from 12 s (4 atoms, 972 k-points, 6 steps) to 43 s (4 atoms, 5,324 k-points, 6 steps) on 4 vCPUs (Intel Xeon 6975P-C), summing to 89 s.", "r²SCAN relaxation (8 atoms, 1,152 k-points, spin-polarised, 4 steps): 11 s on 16 vCPUs (AMD EPYC).", "r²SCAN single point with band energies (8 atoms, 1,152 k-points, bands at 454 k-points, spin-polarised): 17 s on 16 vCPUs (AMD EPYC).", "Together these used 30 vCPU-minutes."]}}